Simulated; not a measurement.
{"formula": "TiV2N", "space_group": "P4/nmm", "property": "surface energy and work function", "of": {"face": "(1 0 1)", "termination": "TiV, with N at 0.54 Å beneath it as cut"}, "method": {"name": "r²SCAN on a slab", "program": "dft", "known_error": "In our r²SCAN tests on four faces of Fe and Ni, work functions were 0.25 to 1.0 eV too low, and Fe's mean surface energy matched measurement; other magnets' are untested."}, "notes": ["The slab was started in the crystal's magnetic order, and no other was tried at the face.", "The surface stress is rough: in our test on one face of a metal, it went from 0.8 to 1.9 N/m with the mesh and the thickness.", "The moments are sizes, for each element's outermost atoms, however deep those lie. Each is within a sphere whose radius is about 0.4 of its atom's shortest bond, so a change in that bond at the face changes the value by that alone.", "The cut breaks 30.8 V–V (2.55 to 3.01 Å), 18.5 Ti–V (2.92 to 3.42 Å), 12.3 Ti–N (2.13 to 2.14 Å) and 12.3 Ti–Ti (2.93 to 3.01 Å) bonds per nm², for the two new faces together.", "The slab is bare and stoichiometric. A learned potential (PET-OMat) chose its cut and starting positions, from which r²SCAN relaxed it. A reconstruction may have been missed, and no other thickness was tried.", "The remaining notes are on the crystal's structure and ground state.", "r²SCAN can give a metal moments that are too large, or that the real one lacks, and can choose the wrong order."], "caution": "The crystal's structure or ground state is in some doubt; see the notes after the results.", "values": {"surface_energy_J_per_m2": 2.77, "work_function_eV": 3.65, "tensile_surface_stress_averaged_over_directions_N_per_m": 1.1, "outer_atoms_move_out_from_slab_middle_A": {"V": -0.09, "Ti": -0.22}, "moment_within_spheres_of_topmost_atoms_μB": {"V": 1.61}, "their_moment_within_spheres_in_the_crystal_μB": {"V": 0.24}}, "structure": {"origin_choice": 2, "cell": {"a": 3.015, "c": 10.33}, "sites": [["Ti", "2c", 0.25, 0.25, 0.0977], ["V", "2c", 0.25, 0.25, 0.4285], ["V", "2c", 0.25, 0.25, 0.708], ["N", "2c", 0.25, 0.25, 0.8987]], "relaxed_in": "r²SCAN", "starting_structure": "a calculated one from the Alexandria database", "slab": {"atoms": 64, "thickness_A": 11.6, "surface_cell": {"a": 6.03, "b": 11.17, "gamma": 105.6}}}, "ground_state": {"method": "r²SCAN", "program": "dft", "energy_above_hull_meV_per_atom": 5, "magnetic_order": "antiferromagnetic"}, "notes_on_the_results": {"notes": ["The remaining notes are on the crystal's structure and ground state.", "In its magnetic order, a distortion strains the crystal by up to 0.3%, which is averaged out in the structure that is given."]}, "run_times": {"this_property": ["The learned potential PET-OMat, first guess at the structure, which DFT may not use (16 atoms): 12 s on 4 vCPUs (Intel Xeon).", "The learned potential PET-OMat, screening and relaxations of candidate slabs, 4 runs: from 36 s (at most 96 atoms, 1 face) to 1.9 min (at most 96 atoms, 9 faces) on 16 vCPUs, summing to 4.6 min.", "r²SCAN relaxation in a fixed cell, 3 runs (spin-polarised, cell with vacuum): from 43 s (32 atoms, 81 k-points, 5 steps) to 6.3 min (64 atoms, 24 k-points, 6 steps) on 16 vCPUs, summing to 13 min.", "r²SCAN single point, 5 runs (spin-polarised): from 44 s (32 atoms, 169 k-points, cell with vacuum) to 3.1 min (64 atoms, 45 k-points, cell with vacuum) on 16 vCPUs, summing to 8.6 min.", "r²SCAN single point (16 atoms, 1,183 k-points, spin-polarised): 4 s on one H100 GPU.", "Together these used 6.9 vCPU-hours and 4 s of an H100.", "These runs were for 3 cuts of its faces together."]}}